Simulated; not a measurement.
{"formula": "Pd2AgAu9", "space_group": "P4/mmm", "property": "Mössbauer parameters", "of": {"nucleus": "197Au"}, "method": {"name": "r²SCAN", "program": "dft", "known_error": "Those of linear gold(I) were 11 to 38% too small, and those of square-planar gold(III) up to 1.9 mm/s off, most of all where the measured one is near zero."}, "notes": ["Spin–orbit coupling is left out, which can move the gradients at and beside Au. In our tests it moved some heavy elements' by next to nothing, and Bi's in Bi₂Se₃ by over half."], "caution": "Some of these results are doubtful; see the notes after them.", "values": {"sites": {"Au1": {"isomer_shift_mm_per_s": null, "quadrupole_splitting_mm_per_s": -0.33, "Vzz_1e21_V_per_m2": -3.09, "asymmetry": 0, "Vzz_axis": "along c"}, "Au2": {"isomer_shift_mm_per_s": null, "quadrupole_splitting_mm_per_s": 0.33, "Vzz_1e21_V_per_m2": 3.12, "asymmetry": 0.04, "Vzz_axis": "at right angles to c"}, "Au3": {"isomer_shift_mm_per_s": null, "quadrupole_splitting_mm_per_s": 0.32, "Vzz_1e21_V_per_m2": 2.98, "asymmetry": 0, "Vzz_axis": "along c"}, "Au4": {"isomer_shift_mm_per_s": null, "quadrupole_splitting_mm_per_s": 0.03}}}, "structure": {"cell": {"a": 4.1, "c": 12.15}, "sites": [["Pd", "2g", 0, 0, 0.335], ["Ag", "1a", 0, 0, 0], ["Au", "1c", 0.5, 0.5, 0], ["Au", "2e", 0, 0.5, 0.5], ["Au", "2h", 0.5, 0.5, 0.3348], ["Au", "4i", 0, 0.5, 0.1697]], "relaxed_in": "r²SCAN", "starting_structure": "a calculated one from the Alexandria database"}, "ground_state": {"method": "r²SCAN", "program": "dft", "energy_above_hull_meV_per_atom": 3, "magnetic_order": "none"}, "notes_on_the_results": {"notes": ["The parameters are for atoms at rest. Velocities are for the γ ray of 77.3 keV. The splitting has the sign of eQVzz, for the ground level's tabulated quadrupole moment Q of +547 mb (Stone, IAEA, INDC(NDS)-0833, 2021). A site's number counts its element's sites in the structure's order.", "At Au1 the isomer shift comes out as −0.13 mm/s.", "At Au1, a coarser mesh of k-points changes the quadrupole splitting by 0.02 mm/s.", "At Au2 the isomer shift comes out as −0.32 mm/s.", "At Au2, a coarser mesh of k-points changes the quadrupole splitting by 0.03 mm/s.", "At Au3 the isomer shift comes out as −0.35 mm/s.", "At Au4 the isomer shift comes out as −0.25 mm/s.", "At Au4, a coarser mesh of k-points changes the quadrupole splitting by 0.01 mm/s.", "So its gradient, in 10²¹ V/m², isn't given as a value: Vzz = +0.27 along c and η = 0.08.", "By Löwdin's projections in the DFT code, Au1's d orbitals hold 9.78 electrons, and dxy + dx²−y² − (dxz + dyz)/2 − dz² is +0.01, with z along the axis of Vzz; Au2's d orbitals hold 9.76 electrons, and dxy + dx²−y² − (dxz + dyz)/2 − dz² is +0.01, with z along the axis of Vzz; Au3's d orbitals hold 9.76 electrons, and dxy + dx²−y² − (dxz + dyz)/2 − dz² is +0.01, with z along the axis of Vzz. These counts move charge from anions to cations, so they compare only between sites with like neighbours, and to about 0.03 electron. A positive imbalance makes Vzz more positive, but uneven p orbitals, which aren't counted, often outweigh it.", "The isomer shift is against a source in Pt, from the density at the nucleus by a straight line that is fitted to the measured shifts of 12 sites. It misses those by nearly a fifth of their range, so the shift isn't given as a value."]}, "run_times": {"this_property": ["r²SCAN single point with electric field gradients (12 atoms, 968 k-points): 1.9 min on 4 vCPUs (Intel Xeon).", "r²SCAN single point with electric field gradients on a coarser k-mesh as a check (12 atoms, 432 k-points): 53 s on 4 vCPUs (Intel Xeon).", "r²SCAN single point (12 atoms, 432 k-points): 38 s on 4 vCPUs (AMD EPYC).", "Together these used 14 vCPU-minutes."]}}